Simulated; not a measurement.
{"formula": "K2TlZn2F7", "space_group": "I4/mmm", "property": "band gap", "method": {"name": "HSE06, without phonons or spin–orbit coupling, but for the values that name the coupling", "program": "dft"}, "notes": ["The change that spin–orbit coupling makes to the gap is from HSE06 made self-consistent with it.", "In our tests on five halides of Tl or Pb, HSE06's gap with the coupling was 0.4 to 1.0 eV narrower than the measured one.", "Coordinates of k are in the reciprocal axes of the conventional cell."], "values": {"band_gap_eV": 5.52, "gap_type": "indirect", "valence_top_at": "zone-boundary point k = (0.5, 0, 0.5)", "conduction_bottom_at": "zone-boundary point k = (0, 0, 1)", "least_direct_gap_eV": 5.76, "least_direct_gap_at": "zone-boundary point k = (0.5, 0, 0.5)", "band_gap_with_spin_orbit_eV": 5.44, "least_direct_gap_with_spin_orbit_eV": 5.51}, "structure": {"cell": {"a": 4.084, "c": 21.274}, "sites": [["K", "4e", 0, 0, 0.1854], ["Tl", "2a", 0, 0, 0], ["Zn", "4e", 0, 0, 0.4022], ["F", "2b", 0, 0, 0.5], ["F", "4e", 0, 0, 0.3081], ["F", "8g", 0, 0.5, 0.0984]], "relaxed_in": "r²SCAN", "starting_structure": "a calculated one from the Alexandria database"}, "ground_state": {"method": "r²SCAN", "program": "dft", "energy_above_hull_meV_per_atom": 22, "band_gap_eV": 4.73, "band_gap_with_spin_orbit_eV": 4.65, "magnetic_order": "none"}, "notes_on_the_results": {"on_the_method": {"known_error": "In our tests on ten ionic halides to which it gave 4 to 6 eV, HSE06 was 1.1 to 2.6 eV narrower than the measured band gap."}}, "run_times": {"this_property": ["HSE06 single point with band energies, 2 runs (12 atoms): 9 s (25 k-points, bands at 2 k-points) and 10 s (49 k-points, bands at 3 k-points) on 16 vCPUs (Intel Xeon).", "HSE06+SOC single point with band energies (12 atoms, 25 k-points, bands at 2 k-points): 76 s on 16 vCPUs (Intel Xeon).", "Together these used 25 vCPU-minutes."]}}